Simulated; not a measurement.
{"formula": "Ag3Fe2Br8", "space_group": "C2/m", "property": "refractive index and optical absorption", "method": {"name": "r²SCAN+U+rVV10 by independent particles, moved to HSE06's gap, without excitons, local fields, phonons or spin–orbit coupling", "program": "dft", "known_error": "Our tests don't cover a spectrum that fails its checks."}, "notes": ["HSE06 can hold up moments and open a false gap in a compound that is really a metal, as many with one d electron or a mixed valence are.", "The remaining notes are on the crystal's structure and ground state.", "In our tests on five chlorides and bromides, the gap in r²SCAN with a U was up to 1.5 eV too narrow.", "r²SCAN+U+rVV10 can choose the wrong magnetic order, or give one to a crystal that really has none."], "caution": "Some of these results are doubtful; see the notes after them.", "structure": {"cell": {"a": 13.39, "b": 8.034, "c": 6.896, "beta": 107.93}, "sites": [["Ag", "2a", 0, 0, 0], ["Ag", "4h", 0, 0.2789, 0.5], ["Fe", "4i", 0.3145, 0, 0.8709], ["Br", "4i", 0.1226, 0, 0.7326], ["Br", "4i", 0.3577, 0, 0.2376], ["Br", "8j", 0.1233, 0.2522, 0.2566]], "relaxed_in": "r²SCAN+U+rVV10 (U = 2.5 eV on Fe)", "starting_structure": "a calculated one from the Alexandria database"}, "values": {"refractive_index_at_589_nm": null, "onset_of_direct_absorption_at_1_per_μm_eV": null}, "ground_state": {"method": "r²SCAN+U+rVV10", "program": "dft", "energy_above_hull_meV_per_atom": 58, "magnetic_order": "antiferromagnetic"}, "notes_on_the_results": {"notes": ["The unshifted direct gap is under 0.15 eV. The dipoles grow as one over that gap, and a shift doesn't shrink them, so the absorption near the edge can be far too high. So none of the figures in these notes is given as a value.", "Optical spectrum by independent particles, in the DFT code with r²SCAN+U+rVV10, without excitons, local fields, phonons or spin–orbit coupling. Every transition is moved up by 1.26 eV, which makes the least direct gap 1.33 eV, as in HSE06. The band gap in HSE06 is 0.81 eV, and without phonons nothing is absorbed between the two.", "The transition across r²SCAN+U+rVV10's least direct gap is weak: its Kane energy 2|p|²/m is 0.27 eV, as a mean over polarisations. No transition at that point up to 3.0 eV higher has a mean Kane energy of 1 eV. But absorption is strong just above that gap, from transitions at other k-points, so this one doesn't describe the edge, which is given no Kane energy.", "Averaged over polarisations, absorption reaches 1 per μm (10⁴ cm⁻¹) at 1.33 eV, which is 0.52 eV above the band gap of 0.81 eV, and 10 per μm at 1.33 eV. At 589 nm (2.10 eV) it is 30 per μm.", "Some polarisation reaches 1 per μm at 1.33 eV, and at 1.43 eV all of them do, a spread of 0.10 eV. The first polarisation lies at 35° from a and the last at 51° from a, 86° apart.", "Up to 8 eV, the mean ε₂, smoothed by 0.1 eV, has peaks of 26 at 1.5 eV, 1.0 at 2.8 eV and 1.6 at 3.9 eV.", "With the ions held, the mean permittivity is 8.57 in the static limit, for a long-wave index of 2.93 and a birefringence of 1.619. At 589 nm the mean refractive index is 0.80 (0.22 at 28° from c, 1.42 along b and 1.80 at 46° from a), with a birefringence of 1.581. That photon's energy lies above the direct gap, so the index there is the real part of a complex one, and can change fast with the wavelength. The mean index rises by 0.1025 from 656 to 486 nm, for an Abbe number of -1.9, which doesn't count, since the crystal absorbs at or near those wavelengths.", "Sunlight (AM1.5G) offers 53.9 mA/cm² above the band gap of 0.81 eV, of which a film 500 nm thick on a mirror, with no reflection at its front, absorbs 35.3 by direct transitions. With only the radiative loss of a perfect absorber with that gap, the film's efficiency would be 16.7%.", "The shift exceeds the gap that it corrects, so the strength of the absorption near the edge is uncertain. In a magnet one shift for all transitions is crude, and those within an ion's own shell, which colour many such crystals, are missing.", "HSE06's run for the gap ends with other moments than the ground state's: the net moment per formula unit goes from 0.00 to 1.00 μB."]}, "run_times": {"this_property": ["HSE06 single point with band energies, 2 runs (26 atoms, 12 k-points, bands at 7 k-points, spin-polarised): 2.4 to 4.9 min each on 32 vCPUs (Intel Xeon).", "PBEsol+U single point, 2 runs (26 atoms, 9 k-points, spin-polarised): 25 to 54 s each on 4 vCPUs (Intel Xeon).", "PBEsol+U search for the lowest filling of the orbitals (26 atoms, 9 k-points, spin-polarised, light settings): 3.8 min on 4 vCPUs (Intel Xeon).", "r²SCAN+U+rVV10 single point with independent-particle optics (26 atoms, 144 k-points, 291 bands, k·p interpolation between the k-points, spin-polarised): 9.0 min on 16 vCPUs (Intel Xeon).", "r²SCAN+U+rVV10 single point with independent-particle optics (26 atoms, 144 k-points, 1 k-point for the optics, 53 empty bands, spin-polarised): 6.2 min on 16 vCPUs (Intel Xeon).", "Together these used 8.2 vCPU-hours."]}}